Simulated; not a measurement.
{"formula": "Cu2Ge2AsP3", "space_group": "C2", "property": "electric field gradients and quadrupole couplings", "method": {"name": "r²SCAN", "program": "dft", "known_error": "In our tests on 74 crystals, 83 quadrupole couplings of various elements lay typically 10% from the measured ones, and within 25% four times in five, though small ones can be far off."}, "notes": ["The gradients are for atoms at rest. Vzz is the tensor's principal value of largest size. A coupling is the size of eQVzz/h, for the isotope's tabulated quadrupole moment Q (Stone, IAEA, INDC(NDS)-0833, 2021). A site's number counts its element's sites in the structure's order."], "caution": "Some of these results are doubtful; see the notes after them.", "values": {"sites": {"Cu": {"Vzz_1e21_V_per_m2": 2.24, "asymmetry": 0.52, "Vzz_axis": "towards a neighbouring As", "isotope": "63Cu", "quadrupole_coupling_size_MHz": 11.9, "highest_NQR_line_MHz": 6.21}, "Ge": {"Vzz_1e21_V_per_m2": 0.96, "asymmetry": 0.63, "isotope": "73Ge", "quadrupole_coupling_size_MHz": 4.55, "highest_NQR_line_MHz": 0.733}, "As": {"Vzz_1e21_V_per_m2": -11.9, "asymmetry": 0.78, "isotope": "75As", "quadrupole_coupling_size_MHz": 89.4, "highest_NQR_line_MHz": 49.0}, "P1": {"Vzz_1e21_V_per_m2": -6.43, "asymmetry": 0.69}, "P2": {"Vzz_1e21_V_per_m2": -5.59, "asymmetry": 0.98}}}, "structure": {"cell": {"a": 11.903, "b": 5.291, "c": 5.463, "beta": 116.83}, "sites": [["Cu", "4c", 0.1325, 0, 0.8706], ["Ge", "4c", 0.1259, 0.4825, 0.3815], ["As", "2a", 0, 0.763, 0], ["P", "2b", 0, 0.2184, 0.5], ["P", "4c", 0.2497, 0.2359, 0.2406]], "relaxed_in": "r²SCAN", "starting_structure": "a calculated one from the Open Quantum Materials Database"}, "ground_state": {"method": "r²SCAN", "program": "dft", "energy_above_hull_meV_per_atom": 57, "magnetic_order": "none"}, "notes_on_the_results": {"notes": ["By Löwdin's projections, Cu's d orbitals hold 9.64 electrons, and dxy + dx²−y² − (dxz + dyz)/2 − dz² is −0.01, with z along the axis of Vzz. These counts move charge from anions to cations, so they compare only between sites with like neighbours, and to about 0.03 electron. A positive imbalance makes Vzz more positive, but uneven p orbitals, which aren't counted, often outweigh it.", "At Ge, As, P1 and P2, a coarser mesh of k-points may change the gradient by up to a quarter, or by 0.04 × 10²¹ V/m² where it is small.", "Where the asymmetry is near 1, Vzz's sign and axis say little."]}, "run_times": {"this_property": ["r²SCAN single point with electric field gradients, 2 runs (8 atoms): 21 s (1,152 k-points) and 49 s (2,560 k-points) on 16 vCPUs (AMD EPYC).", "r²SCAN single point (8 atoms, 600 k-points): 21 s on 16 vCPUs (AMD EPYC).", "Together these used 24 vCPU-minutes."]}}